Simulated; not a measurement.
{"formula": "Sc4Ni3Al16", "space_group": "P4/mmm", "property": "optical response and colour of a metal", "method": {"name": "r²SCAN", "program": "dft", "known_error": "In our tests on 21 metals, its reflectance near 633 nm missed the measured one by 4 percentage points in the median, but by 19 to 28 in copper, TiN and AuAl₂, and in an earlier test by 38 in VN."}, "notes": ["The spectrum is that of independent particles, without local fields or spin–orbit coupling. The free electrons' damping isn't calculated, but taken as 0.1 eV. The transitions between bands are smeared by 0.1 eV, and their lifetimes, which would smooth peaks and dips, are left out.", "A reflectance is a flat surface's at normal incidence, and the colour is that of its mirror reflection in daylight. They and ε are means over polarisations. The film is free-standing and has that mean ε, and the sunlight is AM1.5G. The sphere is far smaller than the wavelength, and a value for a range is a mean over photon energy. The dip is the lowest clear local minimum from 390 to 750 nm, and its place is only rough.", "The lowest plasmon is taken as the first energy at which ε₁ rises through zero with an ε₂ under 2, or under 5 if that zero is sharp. The strongest peak of energy loss can lie far higher. Over 8 eV ε₁ often grazes zero, so the plasmon can be many eV wide, and another zero could have counted. Its energy hasn't been tested against measurement."], "structure": {"cell": {"a": 5.89, "c": 10.779}, "sites": [["Sc", "4i", 0, 0.5, 0.1898], ["Ni", "1a", 0, 0, 0], ["Ni", "2e", 0, 0.5, 0.5], ["Al", "2g", 0, 0, 0.2158], ["Al", "2h", 0.5, 0.5, 0.1958], ["Al", "4j", 0.2768, 0.2768, 0], ["Al", "8r", 0.2528, 0.2528, 0.378]], "relaxed_in": "r²SCAN", "starting_structure": "a calculated one from the Alexandria database"}, "values": {"unscreened_plasma_energy_of_free_electrons_eV": 3.14, "least_unscreened_plasma_energy_over_polarisations_eV": 2.07, "polarisation_of_plasmon_and_onset": "across c", "lowest_plasmon_eV": 15.88, "interband_onset_eV": null, "reflectance_percent": {"450 nm": 57, "550 nm": 58, "633 nm": 54, "650 nm": 54}, "permittivity_at_633_nm": {"ε1": 5.8, "ε2": 24}, "dip_in_reflectance": {"wavelength_nm": 410, "reflectance_percent": 53}, "interband_ε2": {"0.5 eV": 44, "0.75 eV": 46, "1 eV": 36, "1.25 eV": 27, "1.5 eV": 27, "2 eV": 24, "3 eV": 17, "5 eV": 9.4}, "colour_CIELAB": {"L*": 80, "a*": -3, "b*": 0, "C*": 3}, "sunlight_absorbed_by_an_opaque_piece_percent": 42, "daylight_through_a_10_nm_film_percent": 16, "width_of_hyperbolic_range_eV": 0.0, "absorption_of_a_small_sphere_in_water_um2_per_um3": {"400 to 700 nm": 12, "700 to 1350 nm": 4.4}, "mean_interband_ε2_from_800_to_2500_nm": 36}, "ground_state": {"method": "r²SCAN", "program": "dft", "energy_above_hull_meV_per_atom": 31, "magnetic_order": "none"}, "notes_on_the_results": {"notes": ["The free electrons' plasma energy is 3.14 eV (3.6 across c and 2.1 along c). The plasmon is given for light polarised across c, where the crystal conducts best. That polarisation's ε₁ first rises through zero at 0.55 eV, but with an ε₂ of 54 that is too damped to count as a plasmon. The lowest zero that is sharp, or has little loss, is the plasmon at 15.88 eV.", "For light polarised across c, the ε₂ of the transitions between bands is already over 1 at 0.3 eV, the lowest energy that is looked at, so no onset is given. A clear window, in which it stays under 1 just above the plasmon, is looked for only where the plasmon lies under 5 eV.", "The absorption of a small sphere of it in water has no strong, clear peak between 0.5 and 5 eV, but rises to 52 μm² per μm³ by 5 eV. The sphere's plasmon needs ε₁ near −3.5 and a small ε₂.", "From 0.70 eV to 1.19 eV, ε₁ is negative for one polarisation and positive for another, and that is the widest of several such stretches. But to count as hyperbolic it has to be larger in size than ε₂ in both, and no such range is 0.05 eV wide. Within that stretch it comes nearest at 1.00 eV, where ε is −5.3 + 36i across c and 13 + 38i along c."]}, "run_times": {"this_property": ["r²SCAN single point with independent-particle optics (23 atoms, 192 k-points, 48-point k-mesh for the optics, 223 bands, k·p interpolation between the k-points): 32 s on 16 vCPUs (AMD EPYC)."]}}